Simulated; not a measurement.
{"formula": "Pb2RuCl8", "space_group": "C2/m", "property": "orbital make-up of the electronic states", "method": {"name": "r²SCAN+rVV10, with Löwdin's projections of the states", "program": "our DFT code", "known_error": "In our tests on 61 crystals, our DFT code and VASP agreed within 0.05 eV on a centre and 1 point on a share nine times in ten, but another choice of orbitals often changes a share by 10 to 60% of itself, and typically moves a centre by 0.1 eV, or by 0.3 for an early metal's d and 0.7 for a metal's p."}, "notes": ["Our DFT code projects the states on free atoms' orbitals, made orthogonal by Löwdin's method, and our own script averages over energy, so counts and shares are approximate.", "A shell's centre is the mean energy of the middle 80% of its filled states, over all its element's atoms, and its marks are the means around their 10% and 90% points. Its count includes its share of the bonds, so a formally empty shell has one too.", "Energies are from the valence-band top, and states are counted down to −12 eV, or −17 for Pb 6s, Pb 6p and Cl 3p. A shell may have gaps between its marks, so its centre is a mean and needn't be a level. Weight in a distant band can pull a mark far out, and the centre too.", "The shares of the highest filled and the lowest empty state are means over any states that are degenerate with them. Those within 0.3 eV can differ, since a flatter band nearby can outweigh that state.", "The rest of the states lies in shells that aren't named, such as most elements' outer s, or in no orbital, as between the atoms. Most metals' empty p shells aren't projected on, so their neighbours' counts and shares take in part of that weight.", "These states are calculated without spin–orbit coupling, which would split Pb 6p.", "The remaining notes are on the crystal's structure and ground state.", "Without a U, the gap in r²SCAN+rVV10 of a compound with moments on an open d shell can be several times too narrow.", "The magnetic orders were compared without spin–orbit coupling, which is strong on Ru, and can change which is lowest.", "r²SCAN+rVV10 can choose the wrong magnetic order, or give one to a crystal that really has none."], "values": {"filled_shells": {"Pb 6s": {"electrons_per_atom": 2.0, "centre_eV": -6.58, "lower_mark_eV": -8.2, "upper_mark_eV": -1.4}, "Pb 6p": {"electrons_per_atom": 1.2, "centre_eV": null, "lower_mark_eV": null, "upper_mark_eV": -1.8}, "Ru 4d": {"electrons_per_atom": 6.3, "centre_eV": -3.25, "lower_mark_eV": -5.1, "upper_mark_eV": -0.4}, "Cl 3p": {"electrons_per_atom": 5.4, "centre_eV": -2.57, "lower_mark_eV": -4.8, "upper_mark_eV": -1.2}}, "shares_within_0.3_eV_of_the_valence_band_top_percent": {"Ru 4d": 61, "Cl 3p": 34, "Pb 6p": 3, "Pb 6s": 1, "the rest": 1}, "shares_within_0.3_eV_of_the_conduction_band_bottom_percent": {"Ru 4d": 65, "Cl 3p": 32, "Pb 6p": 1, "Pb 6s": 1, "the rest": 1}, "shares_of_the_highest_filled_state_percent": {"Ru 4d": 59, "Cl 3p": 35, "Pb 6s": 2, "Pb 6p": 2, "the rest": 1}, "shares_of_the_lowest_empty_state_percent": {"Ru 4d": 63, "Cl 3p": 33, "Pb 6s": 1, "Pb 6p": 1, "the rest": 2}}, "structure": {"cell": {"a": 11.675, "b": 8.981, "c": 5.849, "beta": 102.67}, "sites": [["Pb", "4i", 0.3471, 0, 0.1289], ["Ru", "2a", 0, 0, 0], ["Cl", "4i", 0.1268, 0, 0.3543], ["Cl", "4i", 0.4077, 0, 0.6997], ["Cl", "8j", 0.1193, 0.1772, 0.8642]], "relaxed_in": "r²SCAN+rVV10", "starting_structure": "a calculated one from the Alexandria database"}, "ground_state": {"method": "r²SCAN+rVV10", "program": "our DFT code", "energy_above_hull_meV_per_atom": 43, "magnetic_order": "antiferromagnetic"}, "notes_on_the_results": {"notes": ["Part of Pb 6p lies far down, among the s bands, which pull its lower mark down to −15.0 eV, and can pull its centre too, which comes out at −5.10 eV, so neither is given as a value."]}, "run_times": {"this_property": ["Our DFT code, r²SCAN+rVV10 single point with density of states (22 atoms, 48 k-points, 320-point k-mesh for the density of states, spin-polarised): 4.0 min on 16 vCPUs (Intel Xeon)."]}}